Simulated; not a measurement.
{"subject": "Diffusion of one Cr adatom on Ag(100)", "series": ["Adatoms on Ag(100), in which the adatom changes", "Cr adatoms on metals' fcc (100) faces, in which the substrate's metal changes"], "substrate": "The cell has Ag₈₀ and one adatom, in 11.53 × 11.53 Å at 90°, and is 23.7 Å high. It was cut from the fcc crystal (a = 4.077 Å in r²SCAN+rVV10), with close-packed rows along x, and its lowest 32 atoms are held. The clean slab was relaxed in each semilocal method, also from one random shake, which found nothing lower by over 0.02 eV. No other reconstruction was tried, whatever the real face does.", "method": {"r²SCAN+rVV10": "Plane-wave PAW in the DFT code, with a cutoff of 510 eV (the middle of a smooth one), 3 × 3 k-points centred on Γ, Gaussian smearing of 0.15 eV extrapolated to zero, and a dipole correction. Spin is collinear, with a free moment. Each site and saddle is converged to 0.03 eV/Å on DFT's own forces, and each saddle's DFT curvature along its path is negative or nearly zero, unless a doubt says otherwise. Forces had an SCF tolerance of 1e-6 eV an atom, which is looser than the default. Each energy had the default, and the program's search for lower electronic states.", "PBEsol": "Converged in the same way at its own lattice constant (-0.6%), with a cutoff of 420 eV. Its points began at r²SCAN+rVV10's, and it had no search of its own for other sites or paths.", "RPBE": "Converged in the same way at its own lattice constant (+3.3%), with a cutoff of 420 eV. Its points began at r²SCAN+rVV10's, and it had no search of its own for other sites or paths.", "search": "The learned potential PET-OMat-S v1.0.0, corrected to this case's 17 r²SCAN+rVV10 points, proposed the structures. From 4 unlike places it found 1 site and traced 1 path between sites, and 2 exchanges with one surface atom, of which DFT followed the lowest if it came within about 0.6 eV of the hops. Every energy here is DFT's, but which sites a saddle joins, and the stability of each point in other directions, rest on that corrected potential.", "left_out": "The energies have no zero-point or thermal part, and no spin–orbit coupling. The cell is neutral, and the surface has no defects but those named."}, "known_errors": ["Against 87 measured barriers on flat faces, mostly of metals, r²SCAN+rVV10's median error is 26% (0.08 eV), more often too high than too low, which misses our mark of 20%. Between cases that share an adatom or a substrate and differ by over 0.1 eV, it has the right order in 169 of 186 pairs, with a mean error of 47% of the mean difference. The measurements have errors too, and those of different laboratories sometimes differ severalfold. On the 67 that all three have, the median errors are 25% in r²SCAN+rVV10, 26% in PBEsol and 19% in RPBE.", "Against 26 measured adsorption energies of metal atoms, nearly all on metals, r²SCAN+rVV10's median error is 26% (0.53 eV; always guessing the measured median gives 15%), and it binds too strongly in 21. That misses our mark of 10%.", "A harder search from other starts, begun on another potential, was made for 24 random cases of this sort. It changed none of 31 barriers by over 0.03 eV, and 2 more had a value in only one of the searches. Rearranged structures are only met by chance, and it met one over 0.1 eV below the usual search's lowest in 1 of those cases. In one its lowest site was 1.6 eV (20%) higher.", "In 15 random cases on flat metals, two more layers with a finer k-mesh and more vacuum changed barriers by a mean of 0.01 eV (2% of their mean size) and at most 0.03 eV, and adsorption energies by a mean of 0.04 eV (1% or less of their mean size) and at most 0.14 eV. In 1 case the larger cell gave no barrier. In one more the two cells' lowest sites were unlike structures, 2.8 eV apart.", "In 11 random cases on flat metals, a wider cell changed barriers by a mean of 0.01 eV (3% of their mean size) and at most 0.07 eV, and adsorption energies by a mean of 0.04 eV (1% of their mean size) and at most 0.11 eV. In one more the two cells' lowest sites were unlike structures, 1.1 eV apart."], "meanings": "An adsorption energy is from the clean slab and the free atom, and is negative where the atom binds. A barrier for hopping is the highest saddle on the lowest route that was found from the adatom's lowest site to a copy of it, less that site's energy. A structure counts as rearranged, and not as a site, if an atom of the slab has left its place, or if the adatom lies over 2 Å below where it would touch the slab from above (by covalent radii). In an exchange the adatom takes a surface atom's place, and that atom becomes the adatom. Its barrier also counts from the lowest site.", "energies_eV": {"barrier for hopping, in the easiest direction": {"r²SCAN+rVV10": 0.45, "PBEsol": 0.543, "RPBE": 0.439}, "barrier for exchange with a surface atom": {"r²SCAN+rVV10": 0.672, "PBEsol": 0.661, "RPBE": 0.423}, "adsorption energy": {"r²SCAN+rVV10": -2.061, "PBEsol": -2.305, "RPBE": -1.631}}, "agreement_between_methods": ["The barrier for hopping spans 0.104 eV among these 3 methods, or 22% of their mean size.", "The adsorption energy spans 0.674 eV among these 3 methods, or 34% of their mean size.", "Of the easiest hop and exchange, the easiest hop is lower in r²SCAN+rVV10 and PBEsol, while the two lie within 0.02 eV in RPBE.", "They agree on the sign of each energy that more than one of them gives."], "rates_per_second": {"about": "At 25, 100, 250 and 400 °C, for crossing one copy of that saddle from the site that its barrier counts from, by transition-state theory with no tunnelling or recrossing. Every method takes r²SCAN+rVV10's prefactors, which treat the adatom alone, on a held slab, as a quantum harmonic oscillator. The prefactors haven't been checked against measurements, and an error of 0.1 eV in a barrier changes a rate 49-fold at 25 °C and 5.6-fold at 400 °C.", "hopping, in the easiest direction": {"prefactor": "3.5e12, 3.5e12, 3.5e12, 3.5e12 (from vibrations of 3.3, 3.3 and 4.2 THz at the site, and 2.9 and 4.5 THz across the saddle)", "r²SCAN+rVV10": "8.7e4, 2.9e6, 1.6e8, 1.5e9", "PBEsol": "2.3e3, 1.6e5, 2.1e7, 3.0e8", "RPBE": "1.3e5, 4.1e6, 2.1e8, 1.8e9", "fastest_over_slowest": "57, 25, 10, 6"}, "exchange with a surface atom": {"prefactor": "3.5e12, 3.5e12, 3.5e12, 3.5e12 (assumed to be that for hopping in the easiest direction, so these rates may be tenfold off or more)", "r²SCAN+rVV10": "1.5e1, 2.9e3, 1.2e6, 3.3e7", "PBEsol": "2.4e1, 4.2e3, 1.5e6, 3.9e7", "RPBE": "2.5e5, 6.8e6, 2.9e8, 2.4e9", "fastest_over_slowest": "1.6e4, 2.3e3, 2.5e2, 73"}}, "routes_in_r²SCAN+rVV10": {"barrier for hopping, in the easiest direction": "Routes of this height span the whole plane. On the corrected potential one of them has 1 move, of 2.9 Å, and advances by (0.0, 2.9) Å.", "barrier for exchange with a surface atom": "On the corrected potential the Ag atom that is pushed out ends 4.1 Å from where the adatom was."}, "sites_and_saddles_in_r²SCAN+rVV10": {"lowest site": {"place": "a fourfold hollow", "nearest_neighbours_A": "1 Ag at 2.74, 3 Ag at 2.75", "height_over_the_clean_slab's_outermost_atom_A": 1.8, "most_displaced_atom_of_the_slab": "Ag, by 0.04 Å", "adatom's_Bader_charge_e": 0.5, "adatom's_Hirshfeld_moment_muB": 4.69, "cell's_moment_muB": 5.03, "change_in_the_work_function_eV": -0.33, "atoms_around_the_adatom_A": "Cr 0.00 0.00 0.00; Ag 1.47 -1.47 -1.79; Ag -1.48 -1.47 -1.79; Ag 1.47 1.48 -1.79; Ag -1.48 1.48 -1.79; Ag -0.01 0.01 -3.80"}, "saddle of the hop": {"energy_over_the_lowest_site_eV": 0.45, "place": "a bridge", "nearest_neighbours_A": "1 Ag at 2.65, 1 Ag at 2.66", "height_over_the_clean_slab's_outermost_atom_A": 2.12, "most_displaced_atom_of_the_slab": "Ag, by 0.09 Å", "adatom's_Bader_charge_e": 0.41, "adatom's_Hirshfeld_moment_muB": 4.94, "cell's_moment_muB": 5.29, "change_in_the_work_function_eV": -0.38, "adatom's_rough_share_of_the_motion_along_the_path": 0.96, "atoms_around_the_adatom_A": "Cr 0.00 0.00 0.00; Ag -1.49 0.00 -2.19; Ag 1.50 0.00 -2.19; Ag -1.43 2.85 -2.08; Ag 1.44 -2.85 -2.08; Ag 1.44 2.85 -2.08; Ag -1.43 -2.85 -2.08"}, "saddle of the exchange": {"energy_over_the_lowest_site_eV": 0.672, "nearest_neighbours_A": "3 Ag at 2.62, 1 Ag at 2.87, 1 Ag at 3.09", "height_over_the_clean_slab's_outermost_atom_A": 1.16, "most_displaced_atom_of_the_slab": "Ag, by 1.53 Å, with its neighbours 2 Ag at 2.62, 1 Cr at 2.62, 1 Ag at 2.90, 1 Ag at 2.94 Å", "adatom's_Bader_charge_e": 0.57, "adatom's_Hirshfeld_moment_muB": 4.5, "cell's_moment_muB": 4.88, "change_in_the_work_function_eV": -0.09, "adatom's_rough_share_of_the_motion_along_the_path": 0.35, "atoms_around_the_adatom_A": "Cr 0.00 0.00 0.00; Ag -1.10 2.05 -1.20; Ag 2.05 -1.11 -1.20; Ag -1.84 -1.85 -0.23; Ag 1.86 1.86 -1.13; Ag 0.40 0.40 -3.04; Ag -2.44 0.46 -3.11; Ag 0.46 -2.44 -3.11"}, "end of the exchange": {"nearest_neighbours_A": "1 Ag at 2.73, 1 Ag at 2.83, 2 Ag at 2.86, 2 Ag at 2.87, 1 Ag at 2.89, 2 Ag at 2.94", "height_over_the_clean_slab's_outermost_atom_A": 0.01, "most_displaced_atom_of_the_slab": "Ag, by 2.71 Å, with its neighbours 1 Cr at 2.73, 3 Ag at 2.74 Å", "place": "in the place of the atom that it pushed out", "adatom's_Bader_charge_e": 0.68, "adatom's_Hirshfeld_moment_muB": 4.24, "cell's_moment_muB": 4.62, "change_in_the_work_function_eV": -0.13, "atoms_around_the_adatom_A": "Cr 0.00 0.00 0.00; Ag -1.46 -1.46 1.78; Ag 1.41 1.41 -2.01; Ag -1.46 1.41 -2.01; Ag 1.41 -1.46 -2.01; Ag 2.87 -0.03 -0.03; Ag -0.03 2.87 -0.03; Ag -1.46 -1.46 -2.02; Ag -2.94 0.01 0.01; Ag 0.01 -2.94 0.01; Ag 2.85 2.85 -0.01; Ag -0.02 -0.02 -4.05; Ag -2.90 2.86 -0.01; Ag 2.86 -2.90 -0.01; Ag -2.94 -2.94 0.00"}}, "clean_surface": {"work_function_eV": {"r²SCAN+rVV10": 4.29, "PBEsol": 4.39, "RPBE": 4.06}, "top_layer's_d_band_centre_from_the_Fermi_level_eV": {"r²SCAN+rVV10": {"Ag": -4.38}}}, "free_atom": {"moment_muB": {"r²SCAN+rVV10": 6.0, "PBEsol": 6.0, "RPBE": 6.0}}, "run_times": ["r²SCAN+rVV10 relaxation of a bulk metal in the DFT code (1 atoms): 8 s on 8 vCPUs (AMD EPYC).", "r²SCAN+rVV10 relaxation of a clean slab (80 atoms): 456 s on 16 vCPUs (AMD EPYC).", "search for sites and paths on the learned potential PET-OMat-S v1.0.0 (81 atoms): 65 s on 8 vCPUs (Intel Xeon).", "r²SCAN+rVV10 single points that steer the search in the DFT code, 5 runs (81 atoms): 13 to 22 s each on one H100.", "search for sites and paths on the learned potential PET-OMat-S v1.0.0, corrected to the DFT points so far, 2 runs (81 atoms): 157 to 165 s each on 8 vCPUs (AMD EPYC).", "r²SCAN+rVV10 points that settle a minimum, and its search for lower states, in the DFT code, 2 runs (81 atoms): 39 to 52 s each on one H100.", "r²SCAN+rVV10 points that settle a saddle, and its search for lower states, in the DFT code, 2 runs (81 atoms): 53 to 55 s each on one H100.", "r²SCAN+rVV10 single point of a clean slab, with the search for lower states, in the DFT code (80 atoms): 2,434 s on 16 vCPUs (Intel Xeon).", "r²SCAN+rVV10 states of a free atom in the DFT code (1 atoms): 31 s on 8 vCPUs (AMD EPYC).", "r²SCAN+rVV10 single points for the adatom's vibrations in the DFT code, 2 runs (81 atoms): 45 to 46 s each on one H100.", "PBEsol relaxation of a bulk metal in the DFT code (1 atoms): 8 s on 8 vCPUs (AMD EPYC).", "PBEsol relaxation of a clean slab, 2 runs (80 atoms): 26 to 237 s each on 16 vCPUs (AMD EPYC).", "PBEsol single point of a clean slab, with the search for lower states, in the DFT code (80 atoms): 247 s on 16 vCPUs (AMD EPYC).", "PBEsol states of a free atom in the DFT code (1 atoms): 10 s on 8 vCPUs (AMD EPYC).", "PBEsol points that settle a minimum, and its search for lower states, in the DFT code (81 atoms): 33 s on one H100.", "PBEsol points that settle a saddle, and its search for lower states, in the DFT code, 2 runs (81 atoms): 34 to 57 s each on one H100.", "RPBE relaxation of a bulk metal in the DFT code (1 atoms): 8 s on 8 vCPUs (AMD EPYC).", "RPBE relaxation of a clean slab, 2 runs (80 atoms): 24 to 261 s each on 16 vCPUs (AMD EPYC).", "RPBE single point of a clean slab, with the search for lower states, in the DFT code (80 atoms): 280 s on 16 vCPUs (AMD EPYC).", "RPBE states of a free atom in the DFT code (1 atoms): 10 s on 8 vCPUs (AMD EPYC).", "RPBE points that settle a minimum, and its search for lower states, in the DFT code (81 atoms): 39 s on one H100.", "RPBE points that settle a saddle, and its search for lower states, in the DFT code, 2 runs (81 atoms): 44 to 66 s each on one H100."]}